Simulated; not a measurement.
{"material": "amorphous SiO₂/largely crystalline HfO₂ with an oxide layer of 50% In and 50% Li", "family": "dipole layers between amorphous silica and largely crystalline hafnia", "design": {"dopant": "Li", "codopant": "In", "share": 50}, "added_cations_1e14_per_cm2": {"In": 3.63, "Li": 3.63}, "method": "Learned potentials made this structure. NEP89 quenched the two films, and PET-MAD relaxed them, and then, with every mass set to 25 u, melted the middle of the stack at 5000 K, held it at 3200 K for 4.5 ps, cooled it to 1400 K in 9 ps and then to 100 K, and relaxed it. r²SCAN at 500 eV (PAW, Γ point, dipole correction) then relaxed it for up to 12 steps, towards 0.12 eV/Å. Atoms tagged 0 stayed where the potentials put them, and those tagged 2 moved as one body. The undoped stacks' and crystalline oxides' values were calculated beforehand in the DFT code, with the same PAW files. A threshold shift is the vacuum step of a blank, which is the same stack with a layer of HfO₂, less this stack's.", "check_against_measurements": "This method missed its check: for six elements, differences between mean shifts were 0.32 V off, where 0.25 was allowed and predicting no change gives 0.44. That supports a large change's direction, and not its size. The other quantities are unchecked. No measured shift was compared for In. No measured shift was compared for Li.", "limits": "There is no silicon channel, gate metal or fixed charge, and the layer was put at the interface by hand. The potentials have no explicit long-range electrostatics. PET-MAD's energies favour large dipoles more than r²SCAN's do, so it probably exaggerates differences between layers. The slab's free faces can set its gap. The melt's height is fixed by an assumed volume for each oxide, which the added thickness mostly repeats.", "note": "This is one small glass. Its step scatters from glass to glass by 0.6 to 1.2 V, depending on the layer, so only the mean of many is a prediction. A state's shares are as the DFT code divides it among the atoms, and another division would give other shares.", "zero_of_the_shifts": "The blank only adds HfO₂ to HfO₂, which should shift nothing, yet its vacuum step lies 0.26 ± 0.05 V from that of the stack with no layer, for an unknown cause. So the zero of these shifts is unsure by about that much, and those from the blank were mostly more negative than the measured ones.", "threshold_shift_of_all_cells_V": {"mean": -0.662, "standard_error": 0.074, "cells": 127, "mean_from_the_stack_with_no_layer": -0.394}, "r2SCAN": {"vacuum_step_hafnia_less_silica_eV": -1.574, "slab_gap_eV": 2.841, "highest_filled_state_shares": {"Si": 0.05, "O": 0.92, "Hf": 0.0, "In": 0.0, "Li": 0.03}, "lowest_empty_state_shares": {"Si": 0.06, "O": 0.53, "Hf": 0.04, "In": 0.36, "Li": 0.0}, "threshold_shift_V": -0.339, "largest_force_left_eV_per_angstrom": 0.106, "dopants": {"In": {"effective_coordination_number": 4.64, "oxygen_bond_angstrom": 2.134, "share_of_its_oxygens_on_Si": 0.65, "share_of_its_oxygens_on_Hf": 0.47}, "Li": {"effective_coordination_number": 3.42, "oxygen_bond_angstrom": 1.948, "share_of_its_oxygens_on_Si": 0.33, "share_of_its_oxygens_on_Hf": 0.73}}, "Si_O_Si_bridges": 38, "oxygens_on_one_Si": 20, "O_O_bonds": 0}, "structure_from_the_learned_potentials": {"cell_angstrom": [10.5, 10.5, 28.0], "elements": "Si Si O O O O Si Si O Si Si Si O O Si O O O O O Si Si Si O Si Si O O Si Si O Si O O O O O Si Si O O O O O O O O O O O Si O Si O O O Si O O O Si O O O O O O O O Si Si O O O O O O O O Hf Hf O Hf Hf O O Hf O O Hf Hf O O O Hf O O O O O O O Hf O O Hf Hf Hf Hf O O Hf Hf O O O Hf Hf O O O O O O Hf O O Hf Hf O O O O Hf O O Hf O O O Hf O Hf O In In O Li O O O O Li O In O Li Li In O", "tags": "0101000101110111110101010110000011101111000110111011010110100001100110101222221122222221122112121212111111122221122122211121221212122111112211111111111111111111", "positions_angstrom": [[0.085, 1.847, 6.237], [1.099, 8.247, 9.293], [5.733, 1.923, 8.899], [1.153, 4.56, 13.647], [9.48, 2.924, 5.605], [9.494, 8.159, 6.176], [8.336, 3.964, 6.232], [8.828, 9.012, 13.693], [6.788, 7.422, 5.947], [2.17, 3.375, 10.039], [6.805, 1.178, 9.827], [3.332, 8.026, 15.383], [6.843, 3.628, 5.658], [1.822, 6.748, 12.322], [1.382, 8.028, 13.205], [1.735, 4.586, 11.051], [8.596, 6.082, 10.643], [5.618, 8.717, 12.12], [8.656, 5.58, 6.128], [8.708, 8.706, 10.334], [0.212, 9.227, 6.528], [10.076, 4.414, 14.047], [4.4, 2.756, 8.504], [9.965, 2.836, 14.739], [8.275, 7.118, 6.608], [8.915, 7.288, 9.651], [1.187, 9.209, 10.568], [4.267, 8.167, 5.165], [3.259, 9.254, 5.916], [3.869, 7.798, 8.284], [1.657, 8.867, 5.804], [5.261, 3.991, 5.919], [4.711, 7.719, 14.491], [4.767, 8.057, 9.619], [9.507, 9.798, 14.962], [4.216, 2.88, 5.294], [1.917, 7.625, 14.704], [5.852, 8.619, 13.73], [6.255, 3.558, 15.416], [3.888, 3.316, 9.968], [1.594, 2.156, 5.688], [10.28, 0.24, 6.041], [2.362, 7.375, 8.712], [3.92, 10.276, 10.817], [10.195, 8.262, 13.087], [8.092, 7.309, 8.229], [8.384, 1.388, 9.303], [1.694, 3.88, 8.639], [1.867, 1.943, 10.714], [3.715, 9.208, 7.486], [8.484, 4.555, 11.173], [6.41, 10.105, 9.946], [5.203, 6.975, 5.844], [6.903, 4.36, 11.195], [8.313, 3.641, 7.813], [6.541, 3.116, 13.85], [5.162, 9.285, 10.624], [0.012, 2.103, 7.838], [0.029, 7.013, 9.382], [4.516, 6.73, 7.284], [3.172, 1.799, 5.964], [5.078, 5.465, 5.219], [3.427, 1.845, 7.576], [9.193, 4.42, 12.669], [9.414, 3.605, 10.115], [3.462, 0.288, 5.408], [4.916, 3.97, 7.531], [3.227, 7.206, 16.808], [6.603, 1.814, 11.305], [9.313, 2.744, 8.706], [2.178, 5.145, 12.508], [0.502, 9.185, 8.146], [5.483, 4.955, 15.734], [4.344, 4.216, 21.022], [1.868, 2.46, 22.78], [4.677, 5.966, 22.834], [9.927, 2.458, 22.834], [1.868, 5.963, 22.78], [0.356, 0.714, 12.48], [9.828, 6.18, 17.124], [3.234, 9.462, 21.307], [7.117, 9.464, 22.778], [5.822, 7.712, 22.408], [0.57, 4.208, 22.409], [4.344, 0.714, 21.023], [1.816, 7.713, 20.821], [0.569, 7.709, 22.408], [0.555, 7.828, 17.063], [0.309, 9.891, 18.745], [0.573, 0.709, 22.41], [8.485, 9.461, 21.306], [0.664, 6.031, 18.779], [5.493, 4.152, 18.357], [9.597, 0.71, 21.022], [2.586, 0.615, 12.016], [7.067, 7.709, 20.821], [3.528, 9.558, 15.853], [1.868, 9.461, 22.78], [3.027, 4.19, 17.31], [7.118, 5.964, 22.781], [4.348, 1.494, 12.989], [8.331, 10.269, 12.741], [4.395, 2.592, 17.781], [8.055, 9.473, 19.156], [5.397, 0.817, 18.16], [9.8, 9.514, 17.064], [1.524, 4.128, 18.66], [3.233, 5.965, 21.307], [5.819, 0.712, 22.409], [4.676, 9.462, 22.834], [7.114, 2.461, 22.778], [1.974, 7.605, 18.602], [4.566, 5.666, 17.412], [9.927, 5.959, 22.832], [1.817, 4.212, 20.824], [3.047, 1.336, 16.85], [8.484, 2.459, 21.308], [8.484, 5.96, 21.306], [4.674, 2.465, 22.835], [5.604, 7.366, 17.95], [2.186, 1.33, 14.158], [5.136, 2.351, 15.81], [9.594, 4.208, 21.023], [2.236, 9.371, 12.994], [3.234, 2.464, 21.306], [7.066, 0.711, 20.822], [0.568, 2.251, 18.613], [5.819, 4.213, 22.41], [3.918, 0.871, 15.02], [7.064, 4.213, 20.824], [8.366, 5.922, 18.903], [1.817, 0.714, 20.822], [9.595, 7.711, 21.02], [7.348, 7.594, 18.683], [8.51, 0.665, 17.181], [3.21, 6.063, 19.154], [1.85, 0.692, 18.364], [3.017, 2.38, 19.231], [4.345, 7.714, 21.02], [9.927, 9.459, 22.833], [7.227, 0.778, 18.732], [7.512, 3.392, 16.403], [0.283, 1.019, 14.457], [2.97, 9.43, 18.998], [9.844, 10.144, 11.082], [5.234, 3.567, 12.022], [8.487, 7.841, 17.034], [4.423, 9.454, 17.716], [3.706, 4.724, 12.771], [7.442, 8.178, 13.986], [8.285, 2.405, 19.168], [0.628, 0.523, 16.445], [9.941, 1.02, 19.293], [5.714, 10.152, 14.389], [9.338, 2.614, 16.992], [9.67, 5.519, 15.174], [7.279, 4.174, 18.94], [1.218, 5.525, 9.216], [6.63, 1.07, 13.159], [10.46, 4.258, 17.318]]}, "structure_after_r2SCAN": {"cell_angstrom": [10.5, 10.5, 28.0], "elements": "Si Si O O O O Si Si O Si Si Si O O Si O O O O O Si Si Si O Si Si O O Si Si O Si O O O O O Si Si O O O O O O O O O O O Si O Si O O O Si O O O Si O O O O O O O O Si Si O O O O O O O O Hf Hf O Hf Hf O O Hf O O Hf Hf O O O Hf O O O O O O O Hf O O Hf Hf Hf Hf O O Hf Hf O O O Hf Hf O O O O O O Hf O O Hf Hf O O O O Hf O O Hf O O O Hf O Hf O In In O Li O O O O Li O In O Li Li In O", "tags": "0101000101110111110101010110000011101111000110111011010110100001100110101222221122222221122112121212111111122221122122211121221212122111112211111111111111111111", "positions_angstrom": [[0.085, 1.847, 6.237], [1.097, 8.247, 9.293], [5.733, 1.923, 8.899], [1.143, 4.59, 13.542], [9.48, 2.924, 5.605], [9.494, 8.159, 6.176], [8.336, 3.964, 6.232], [8.886, 8.932, 13.47], [6.788, 7.422, 5.947], [2.133, 3.332, 9.925], [6.815, 1.129, 9.759], [3.37, 7.935, 15.163], [6.843, 3.628, 5.658], [1.873, 6.714, 12.092], [1.406, 7.97, 13.007], [1.671, 4.485, 10.976], [8.572, 6.05, 10.598], [5.667, 8.715, 11.997], [8.656, 5.58, 6.128], [8.73, 8.681, 10.343], [0.212, 9.227, 6.528], [10.079, 4.352, 13.922], [4.4, 2.756, 8.504], [10.006, 2.761, 14.577], [8.275, 7.118, 6.608], [8.922, 7.273, 9.642], [1.171, 9.264, 10.528], [4.267, 8.167, 5.165], [3.259, 9.254, 5.916], [3.869, 7.798, 8.284], [1.657, 8.867, 5.804], [5.261, 3.991, 5.919], [4.77, 7.635, 14.31], [4.799, 7.985, 9.591], [9.559, 9.712, 14.748], [4.216, 2.88, 5.294], [1.971, 7.508, 14.479], [5.916, 8.558, 13.589], [6.324, 3.466, 15.232], [3.857, 3.272, 9.96], [1.594, 2.156, 5.688], [10.28, 0.24, 6.041], [2.362, 7.375, 8.712], [3.934, 10.231, 10.667], [10.232, 8.136, 12.921], [8.092, 7.309, 8.229], [8.43, 1.319, 9.269], [1.749, 3.916, 8.528], [1.8, 1.857, 10.482], [3.715, 9.208, 7.486], [8.436, 4.526, 11.12], [6.428, 10.059, 9.799], [5.203, 6.975, 5.844], [6.86, 4.314, 11.097], [8.313, 3.641, 7.813], [6.644, 3.032, 13.686], [5.194, 9.258, 10.52], [0.012, 2.103, 7.838], [0.039, 7.006, 9.38], [4.516, 6.73, 7.284], [3.172, 1.799, 5.964], [5.078, 5.465, 5.219], [3.427, 1.845, 7.576], [9.157, 4.367, 12.589], [9.402, 3.564, 10.109], [3.462, 0.288, 5.408], [4.916, 3.97, 7.531], [3.273, 7.101, 16.579], [6.688, 1.744, 11.233], [9.313, 2.744, 8.706], [2.176, 5.11, 12.38], [0.502, 9.185, 8.146], [5.574, 4.877, 15.506], [4.395, 4.097, 20.761], [1.918, 2.341, 22.518], [4.727, 5.846, 22.572], [9.977, 2.339, 22.573], [1.918, 5.844, 22.519], [0.338, 0.71, 12.297], [9.872, 6.08, 16.954], [3.284, 9.343, 21.045], [7.167, 9.345, 22.517], [5.872, 7.592, 22.147], [0.621, 4.089, 22.148], [4.395, 0.594, 20.762], [1.867, 7.594, 20.56], [0.62, 7.59, 22.147], [0.613, 7.72, 16.846], [0.347, 9.789, 18.52], [0.623, 0.59, 22.148], [8.535, 9.342, 21.045], [0.732, 5.921, 18.57], [5.527, 4.065, 18.132], [9.647, 0.591, 20.76], [2.55, 0.555, 11.817], [7.117, 7.59, 20.56], [3.535, 9.468, 15.634], [1.918, 9.342, 22.518], [3.091, 4.082, 17.031], [7.169, 5.845, 22.52], [4.385, 1.436, 12.798], [8.378, 10.226, 12.576], [4.453, 2.495, 17.542], [8.098, 9.36, 18.894], [5.454, 0.718, 17.916], [9.858, 9.396, 16.828], [1.609, 4.027, 18.406], [3.284, 5.846, 21.046], [5.87, 0.592, 22.148], [4.726, 9.343, 22.572], [7.165, 2.342, 22.517], [2.035, 7.491, 18.353], [4.612, 5.555, 17.152], [9.978, 5.84, 22.57], [1.867, 4.093, 20.562], [3.099, 1.26, 16.609], [8.534, 2.34, 21.046], [8.535, 5.841, 21.045], [4.724, 2.346, 22.574], [5.647, 7.256, 17.698], [2.21, 1.284, 13.936], [5.177, 2.275, 15.575], [9.645, 4.088, 20.762], [2.236, 9.346, 12.872], [3.284, 2.345, 21.045], [7.117, 0.592, 20.561], [0.621, 2.144, 18.348], [5.87, 4.094, 22.149], [3.936, 0.786, 14.799], [7.115, 4.094, 20.562], [8.408, 5.811, 18.66], [1.867, 0.595, 20.56], [9.646, 7.592, 20.758], [7.382, 7.484, 18.426], [8.588, 0.566, 16.932], [3.258, 5.924, 18.901], [1.896, 0.57, 18.106], [3.066, 2.279, 18.977], [4.396, 7.595, 20.759], [9.977, 9.34, 22.572], [7.286, 0.664, 18.467], [7.537, 3.265, 16.272], [0.325, 0.942, 14.264], [3.03, 9.318, 18.749], [9.777, 10.314, 10.801], [5.211, 3.468, 11.93], [8.539, 7.741, 16.809], [4.483, 9.369, 17.47], [3.696, 4.675, 12.651], [7.498, 8.111, 13.806], [8.346, 2.29, 18.918], [0.736, 0.36, 16.222], [9.994, 0.912, 19.035], [5.765, 10.076, 14.271], [9.396, 2.534, 16.803], [9.615, 5.43, 15.041], [7.325, 4.059, 18.661], [1.302, 5.563, 9.127], [6.711, 0.994, 13.073], [10.547, 4.168, 17.094]]}, "run_times": ["melt and quench of 2 cells with the learned potential PET-MAD, 64 runs (160 atoms): 4,083 to 8,524 s each on 4 vCPUs (AMD EPYC).", "r²SCAN relaxation, 127 runs (160 atoms): 105 to 904 s each on 16 vCPUs (AMD EPYC, Intel Xeon).", "HSE06 single point, 4 runs (160 atoms): 442 to 1,433 s each on 16 vCPUs (AMD EPYC, Intel Xeon)."]}